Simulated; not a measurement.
{"formula": "MgCd4S5", "space_group": "R3m", "property": "Pockels effect", "method": {"name": "r²SCAN perturbation theory for χ⁽²⁾, the Raman tensors and the Born charges, and r²SCAN+rVV10 finite displacements for the vibrations at Γ, in a clamped cell at 0 K and at low optical frequency", "program": "The DFT code, with our own scripts for combining those by Veithen, Gonze and Ghosez's formula", "known_error": "In our tests on ten bulk crystals with gaps over 1.5 eV in r²SCAN, a main entry was typically 16% from the measured one and 0.6 to 1.3 times it, but three or four times off against films of AlN and GaN, and other entries were rougher."}, "notes": ["r is in Voigt's notation, with x along a and z along c. Symmetry gives the entries that aren't listed, and all change sign in the inverted crystal.", "Each largest value is over all polarisations of the light and directions of the field. The field's sense, which isn't given, is the one that makes r positive, and its parts' signs follow that.", "A field E changes the refractive index n by −n³rE/2.", "The remaining notes are on the crystal's structure and ground state.", "The gap in r²SCAN+rVV10 is typically 20 to 30% too narrow, by our tests."], "structure": {"cell": {"a": 4.108, "c": 50.325}, "sites": [["Mg", "3a", 0, 0, 0], ["Cd", "3a", 0, 0, 0.2], ["Cd", "3a", 0, 0, 0.398], ["Cd", "3a", 0, 0, 0.6008], ["Cd", "3a", 0, 0, 0.7991], ["S", "3a", 0, 0, 0.1497], ["S", "3a", 0, 0, 0.3476], ["S", "3a", 0, 0, 0.5506], ["S", "3a", 0, 0, 0.7488], ["S", "3a", 0, 0, 0.9515]], "relaxed_in": "r²SCAN+rVV10", "starting_structure": "a calculated one from the Alexandria database"}, "values": {"largest_r_pm_per_V": 3.13, "largest_n3r_pm_per_V": 36.0, "largest_n3r_over_the_permittivity_along_the_field_pm_per_V": 4.34, "of_the_largest_r": {"light_polarised": "at θ = 70° from z and φ = −30° from x", "field": "at θ = 70° from z and φ = −30° from x", "electrons_part_pm_per_V": 1.99, "ions_part_pm_per_V": 1.14, "clamped_permittivity_along_the_field": 8.28, "vibrations_that_give_most": [{"frequency_cm-1": 239, "part_pm_per_V": 0.83, "kinetic_energy": "79% on S and 21% on Cd"}, {"frequency_cm-1": 61, "part_pm_per_V": 0.2, "kinetic_energy": "48% on S, 37% on Mg and 15% on Cd"}]}, "r_pm_per_V": {"r33": 2.48, "r22": -2.23, "r13": -1.53, "r51": -1.52}, "electrons_parts_pm_per_V": {"r33": 1.88, "r22": -1.45, "r13": -0.95, "r51": -0.96}, "ions_parts_pm_per_V": {"r33": 0.61, "r22": -0.78, "r13": -0.58, "r51": -0.56}, "refractive_indices_for_light_polarised": {"across c": 2.258, "along c": 2.245}}, "ground_state": {"method": "r²SCAN+rVV10", "program": "dft", "energy_above_hull_meV_per_atom": 16, "magnetic_order": "none"}, "notes_on_the_results": {"notes": ["The electrons' response keeps r²SCAN's own gap, which is about 1.8 eV on its k-mesh, though a mesh can miss the band edges. The cell is clamped, as above its acoustic resonances, so the part that a piezoelectric strain adds is left out.", "The product n³r is largest for about the same light and field as r.", "The ratio of n³r to the clamped permittivity along the field is largest for about the same light and field as r."]}, "run_times": {"this_property": ["r²SCAN DFPT Raman tensors and χ⁽²⁾ with their ground state (10 atoms, 49 k-points, 392-point k-mesh for the density and further k-points of its own for the field's response): 4.7 min on 16 vCPUs (AMD EPYC).", "r²SCAN+rVV10 finite-difference Γ-point phonons with their ground state (10 atoms, 100 k-points): 47 s on 16 vCPUs (AMD EPYC).", "r²SCAN DFPT permittivity and Born charges with their ground state (10 atoms, 100 k-points, 100-point k-mesh for the density and further k-points of its own for the field's response): 23 s on 16 vCPUs (AMD EPYC).", "Together these used 94 vCPU-minutes."]}}